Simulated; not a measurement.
{"formula": "InN", "space_group": "P6_3mc", "property": "vacancy", "of": {"defect": "N vacancy", "charge": 0}, "method": {"name": "r²SCAN supercell, relaxed in a fixed cell", "program": "dft", "known_error": "In 25 pure metals the vacancy's energy was 0.3 eV from the measured one on average and up to 1.1 eV off, and five vacancies other than O's in compounds with a gap were 0.2 to 1.1 eV too low; no alloy or metallic compound was checked, and of magnetic compounds only two oxides, whose O vacancies were 0.3 and 0.9 eV too high."}, "notes": ["Only the neutral defect was calculated, though in a crystal with a gap a charged one may cost less."], "caution": "The crystal's structure or ground state is in some doubt; see the notes after the results.", "structure": {"cell": {"a": 3.548, "c": 5.722}, "sites": [["In", "2b", "1/3", "2/3", 0], ["N", "2b", "1/3", "2/3", 0.3794]], "relaxed_in": "r²SCAN", "starting_structure": "a measured one from the Crystallography Open Database"}, "values": {"formation_energy_with_its_atom_put_in_its_element_eV": null, "element_as": null, "change_of_net_moment_muB": null}, "ground_state": {"method": "r²SCAN", "program": "dft", "energy_above_hull_meV_per_atom": 0, "magnetic_order": "none"}, "notes_on_the_results": {"notes": ["Its energy isn't settled. The electrons or holes that it frees crowd the bands of so small a supercell, which can make its energy far too high. In a supercell of 56 atoms that repeats every 9.4 Å, the calculation gave 0.47 eV for the vacancy, against N₂ molecules. That is after 1.25 eV was taken off, by an estimate, for electrons or holes that crowd the bands. A lone vacancy's energy in this crystal may be very different, so nothing here counts as a value. A learned potential (PET-OMat) gave DFT its first guess.", "The remaining notes are on the crystal's structure and ground state.", "In r²SCAN, a gap as narrow as this crystal's is often half the real one, or less."]}, "run_times": {"this_property": ["The learned potential PET-OMat, relaxations of a supercell with a vacancy (55 atoms, 1 defect position): 34 s on 16 vCPUs (AMD EPYC).", "r²SCAN relaxation in a fixed cell, 2 runs (24 k-points): 4.5 min (55 atoms, 5 steps) and 4.6 min (56 atoms, 3 steps) on 16 vCPUs.", "r²SCAN single point, 2 runs (4 atoms): 8 s (336 k-points) and 44 s (2,268 k-points) on 4 vCPUs (Intel Xeon).", "r²SCAN single point, 2 runs (55 atoms): 82 s (24 k-points) and 8.9 min (162 k-points) on 16 vCPUs (Intel Xeon).", "Together these used 5.4 vCPU-hours.", "Its runs, timed or not, include those on the perfect crystal, but not any shared ones behind its element's energy."]}}